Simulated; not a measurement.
{"formula": "Al(HPO4)(H2PO4)·4H2O", "space_group": "P2_1", "property": "spin–orbit splittings at the band edges", "method": {"name": "r²SCAN with spin–orbit coupling", "program": "dft", "known_error": "In our tests on 11 semiconductors with no atom heavier than tellurium, r²SCAN's split-off energies were typically 5% under the measured ones (in Carrier and Wei, arXiv:cond-mat/0403409), while its gaps are usually too narrow, and its spin splittings have had only one test against measurement (Sakano et al., arXiv:1205.3005)."}, "notes": ["The bands, and so the gap, were made self-consistent with spin–orbit coupling, with no atom moved.", "Coordinates of k are in the reciprocal axes of the conventional cell.", "The remaining notes are on the crystal's structure and ground state.", "The gap in r²SCAN+rVV10 is typically 20 to 30% too narrow, by our tests."], "values": {"r²SCAN_gap_without_the_coupling_eV": 6.43, "r²SCAN_gap_with_the_coupling_eV": 6.43, "valence_top_at": "near k = (0, 0.42, 0)", "conduction_bottom_at": "Γ", "valence_spin_splitting_meV": 2, "conduction_spin_splitting_meV": 0, "conduction_spin_splitting_coefficient_α_eV_Å": "under 0.05"}, "structure": {"cell": {"a": 7.23, "b": 7.409, "c": 8.324, "beta": 106.36}, "sites": [["Al", "2a", 0.0008, 0.0004, 0.2481], ["H", "2a", 0.014, 0.0026, 0.7478], ["H", "2a", 0.1882, 0.7227, 0.2033], ["H", "2a", 0.1891, 0.774, 0.7025], ["H", "2a", 0.284, 0.8929, 0.1389], ["H", "2a", 0.284, 0.6038, 0.6388], ["H", "2a", 0.3588, 0.5026, 0.4187], ["H", "2a", 0.3702, 0.9968, 0.9214], ["H", "2a", 0.4396, 0.1763, 0.1418], ["H", "2a", 0.4399, 0.323, 0.6421], ["H", "2a", 0.4325, 0.4472, 0.9479], ["H", "2a", 0.44, 0.0525, 0.4527], ["P", "2a", 0.189, 0.164, 0.6143], ["P", "2a", 0.1909, 0.3407, 0.1175], ["O", "2a", 0.0508, 0.3169, 0.6143], ["O", "2a", 0.054, 0.1849, 0.1161], ["O", "2a", 0.157, 0.0052, 0.727], ["O", "2a", 0.1598, 0.4976, 0.2281], ["O", "2a", 0.1811, 0.0999, 0.4393], ["O", "2a", 0.1807, 0.4004, 0.9395], ["O", "2a", 0.2031, 0.6425, 0.7107], ["O", "2a", 0.2038, 0.8551, 0.2112], ["O", "2a", 0.4039, 0.217, 0.702], ["O", "2a", 0.4066, 0.2834, 0.2014], ["O", "2a", 0.4295, 0.5094, 0.5378], ["O", "2a", 0.4354, 0.9881, 0.0405]], "relaxed_in": "r²SCAN+rVV10", "starting_structure": "a guess, made by putting other elements into another crystal's structure, and relaxing or resizing it with learned potentials"}, "ground_state": {"method": "r²SCAN+rVV10", "program": "dft", "energy_above_hull_meV_per_atom": 0, "magnetic_order": "none"}, "notes_on_the_results": {"notes": ["Without the coupling, neither edge is a threefold level that lies clear of the other bands, so no split-off energy is given.", "Spins at the valence edge: the band's two branches lie 2.1 meV apart. The edge lies 0.071 Å⁻¹ from the zone-boundary point k = (0, 0.5, 0), where time reversal makes them meet, and 4.2 meV higher than the band there. That is more than the splitting, so the edge has been moved by something else, and no linear coefficient describes it.", "Spins at the conduction edge: the band's two branches lie within 1 meV of each other. Near Γ they have no splitting that is linear in k, or one with a coefficient under 0.05 eV Å."]}, "run_times": {"this_property": ["r²SCAN single point, 2 runs (52 atoms): 15 s (24 k-points) and 40 s (100 k-points) on 16 vCPUs (Intel Xeon).", "r²SCAN single point with band energies, 2 runs (52 atoms, 24 k-points): 26 s (bands at 20 k-points) and 58 s (bands at 74 k-points) on 16 vCPUs (Intel Xeon).", "r²SCAN+SOC single point with band energies (52 atoms, 24 k-points, with a search for the band edges over many further k-points): 2.5 min on 16 vCPUs (Intel Xeon).", "Together these used 78 vCPU-minutes."]}}